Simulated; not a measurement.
{"formula": "Ca3CrN3", "space_group": "Cmcm", "property": "relaxed structure and formation energy", "method": {"name": "r²SCAN", "program": "dft", "known_error": "On compounds other than oxides and halides in our tests, it missed measured formation enthalpies by 0.06 eV per atom and volumes by 1.6% on average. Its competing phases and elements may have used any of our builds. Put on one zero, their energies agreed within 0.13 meV per atom in nine of ten, but about one magnetic run in fifty ended in another state."}, "notes": ["A learned potential took the relaxation's first steps, and DFT finished it. No distortion of lower symmetry was looked for, except any that an order of spins or orbitals brings, so the crystal may be unstable against one.", "The hull is built from a list of measured and predicted phases of these elements, in the same method. Most of those were relaxed by a learned potential and then loosely by DFT, which in a few left the potential's cell as it was.", "In our tests the cohesive energies of 22 transition metals missed by 0.4 eV per atom on average, and a compound carries its elements' errors in proportion.", "A label such as Ca1 counts that element's sites, in the structure's order.", "The formation energy is relative to fcc Ca, antiferromagnetic bcc Cr and N₂ molecules.", "r²SCAN can choose the wrong magnetic order, or give one to a crystal that really has none."], "caution": "Some of these results are doubtful; see the notes after them.", "structure": {"cell": {"a": 8.437, "b": 10.201, "c": 5.018}, "sites": [["Ca", "4c", 0, 0.1078, 0.25], ["Ca", "8g", 0.2157, 0.3828, 0.25], ["Cr", "4c", 0, 0.6951, 0.25], ["N", "4c", 0, 0.8751, 0.25], ["N", "8g", 0.1914, 0.628, 0.25]], "relaxed_in": "r²SCAN", "before_relaxation": {"source": "a measured one from the Crystallography Open Database", "space_group": "Cmcm", "cell": {"a": 8.503, "b": 10.284, "c": 5.032}, "sites": [["Ca", "4c", 0, 0.1079, 0.25], ["Ca", "8g", 0.2157, 0.3826, 0.25], ["Cr", "4c", 0, 0.6945, 0.25], ["N", "4c", 0, 0.8757, 0.25], ["N", "8g", 0.1918, 0.6286, 0.25]]}}, "values": {"formation_energy_eV_per_atom": -1.089, "energy_above_hull_meV_per_atom": 0, "cohesive_energy_eV_per_atom": 4.53, "band_gap_eV": 0.45, "gap_is_direct": true, "least_direct_gap_eV": 0.45, "density_g_per_cm3": 3.3, "volume_Å3_per_atom": 15.42, "magnetic_order": "antiferromagnetic", "kind_of_order_is_decided_in_this_method": true, "net_moment_μB_per_formula_unit": 0.0, "dimensions_of_bonding": 3, "is_polar": false, "nearest_neighbours_Å": {"Cr–N": 1.75, "Ca–N": 2.37}, "neighbours": {"Ca1": "5 N (1 at 2.37, 2 at 2.52 and 2 at 2.61 Å) [CaN₅ square pyramid]", "Ca2": "5 N at 2.40 to 2.71 Å", "Cr": "3 N (2 at 1.75 and 1 at 1.84 Å) [CrN₃ trigonal plane]", "N1": "1 Cr at 1.84 Å and 5 Ca (1 at 2.37, 2 at 2.40 and 2 at 2.52 Å)", "N2": "1 Cr at 1.75 Å and 5 Ca at 2.51 to 2.71 Å"}, "shortest_distances_of_other_pairs_Å": {"Ca–Cr": 3.07, "Ca–Ca": 3.32}, "lowest_mixture_of_other_formulas": [{"formula": "Ca3CrN4", "space_group": "Pbca", "share_of_atoms": 0.686, "formation_energy_eV_per_atom": -1.176, "structure_is_by_analogy": true}, {"formula": "Ca2N", "space_group": "R-3m", "share_of_atoms": 0.257, "formation_energy_eV_per_atom": -0.897, "structure_is_from": "the Materials Project"}, {"formula": "Cr", "share_of_atoms": 0.057}], "energy_above_that_mixture_meV_per_atom": -51}, "measured": ["Measured at an unlisted temperature: a = 8.503 Å, b = 10.284 Å and c = 5.032 Å (Vennos et al., Inorganic Chemistry, 1990; COD 1005045). The relaxed volume is 1.9% smaller. In the measured cell, the relaxed fractional coordinates put every atom within 0.01 Å of its measured place.", "Measurements find no magnetic order, down to 0.1 K, by magnetic susceptibility (Kautzsch et al., Journal of the American Chemical Society, 2025).", "Measured: volume 15.72 Å³/atom (diffraction)."], "notes_on_the_results": {"notes": ["Through its 5 N, Ca1 shares edges with 8 Ca, and corners with 4 Ca (Ca–N–Ca 78 to 172°) and 5 Cr. Through its 5 N, Ca2 shares edges with 7 Ca and 1 Cr, and corners with 6 Ca (Ca–N–Ca 78 to 176°) and 3 Cr. Through its 3 N, Cr shares edges with 2 Ca, and corners with 11 Ca.", "An estimate puts this formula's other structure higher. It rests on a stored DFT result in the DFT code's r²SCAN+rVV10, shifted by a fit to the scale of the DFT code's r²SCAN. Only the shift depends on a structure that a learned potential relaxed. The nearest is in space group P6_3/m, and is estimated to lie about 15 meV per atom higher.", "The relaxed crystal is itself among the listed phases, one from the Materials Project, and the Materials Project or the COD lists a sample in its space group.", "The band gap is direct, at Γ.", "Without a U, the gap in r²SCAN of a compound with moments on an open d shell can be several times too narrow."]}, "run_times": {"relaxation_and_ground_state": ["r²SCAN single point, 2 runs (14 atoms): 11 s (48 k-points, spin-polarised) and 12 s (200 k-points, light settings) on 4 vCPUs (AMD EPYC).", "r²SCAN single point, 19 runs (spin-polarised): from 9 s (14 atoms, 192 k-points, light settings) to 30 s (28 atoms, 126 k-points, light settings) on 16 vCPUs, summing to 4.8 min.", "r²SCAN relaxation, 2 runs (14 atoms, spin-polarised): 12 s (90 k-points, 5 steps) and 19 s (192 k-points, 6 steps) on 16 vCPUs (AMD EPYC).", "r²SCAN single point with band energies, 2 runs (14 atoms, 192 k-points, spin-polarised): 20 s (bands at 4 k-points) and 29 s (bands at 97 k-points) on 16 vCPUs (AMD EPYC).", "Together these used 1.7 vCPU-hours."]}}